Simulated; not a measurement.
{"formula": "SrAg2GeSe2S2", "space_group": "C2", "property": "piezoelectric response", "method": {"name": "r²SCAN, from the Berry phases and stresses of strained cells, the Born charges and the vibrations at Γ, at 0 K", "program": "dft", "known_error": "In our tests of r²SCAN on three crystals like wurtzite, d₃₃ was 2 to 20% from the measured one, and a soft crystal's coefficients, or those whose electrons' and atoms' parts largely cancel, can be much further off."}, "notes": ["The coefficients are the independent ones of one domain, in Voigt's notation, with x along a and y in the plane of a and b. e is for a held strain, and d for a free crystal. Both change sign in the inverted crystal.", "The remaining notes are on the crystal's structure and ground state.", "r²SCAN puts Cu's and Ag's filled d levels too high, so such a compound's gap is typically 0.6 to 1.1 eV too narrow, and can close."], "structure": {"cell": {"a": 10.447, "b": 7.096, "c": 6.952, "beta": 131.37}, "sites": [["Ag", "4c", 0.1927, 0, 0.207], ["Sr", "2a", 0, 0.4992, 0], ["Ge", "2b", 0, 0.0142, 0.5], ["Se", "4c", 0.1662, 0.8131, 0.8604], ["S", "4c", 0.1661, 0.1918, 0.4793]], "relaxed_in": "r²SCAN", "starting_structure": "a calculated one from the Open Quantum Materials Database"}, "values": {"largest_longitudinal_e_C_per_m2": 0.37, "largest_longitudinal_d_pC_per_N": 13.2, "largest_shear_d_pC_per_N": 22.1, "size_of_hydrostatic_d_pC_per_N": 1.0, "largest_longitudinal_g_mV_m_per_N": 83.2, "largest_thickness_coupling_k2_percent": 1.4, "largest_shear_thickness_coupling_k2_percent": 3.6, "largest_clamped_film_e31f_C_per_m2": 0.47, "largest_harvesting_figure_GPa": 1.5, "e_C_per_m2": {"e14": -0.09, "e16": -0.04, "e21": -0.06, "e22": 0.3, "e23": 0.09, "e25": -0.28, "e34": 0.23, "e36": -0.02}, "d_pC_per_N": {"d14": -5.6, "d16": -2.1, "d21": -8.2, "d22": 13.2, "d23": -4.0, "d25": -18.6, "d34": 14.4, "d36": -0.6}, "elastic_constants_GPa": {"C11": 75.0, "C12": 36.2, "C13": 37.8, "C22": 49.3, "C23": 35.9, "C33": 73.8, "C44": 16.3, "C55": 19.7, "C66": 18.7, "C15": -12.5, "C25": -5.0, "C35": -11.9, "C46": -0.4}}, "ground_state": {"method": "r²SCAN", "program": "dft", "energy_above_hull_meV_per_atom": 8, "magnetic_order": "none"}, "notes_on_the_results": {"notes": ["The longitudinal e is largest in size along (x, y, z) = (−0.27, 0.75, 0.60), at +0.37 C/m². Of that, +0.16 comes from the electrons with the atoms held, and +0.21 from the atoms' shifts, to which the vibration at 74 cm⁻¹ (48% Sr, 17% Se, 16% Ag and 12% Ge, by kinetic energy) gives +0.11.", "A plate's most nearly longitudinal thickness vibration has a coupling k² of up to 1.4%, with the plate's normal along (x, y, z) = (−0.17, 0.86, 0.48). Along it, the static permittivity with the cell held is 16.2, and the stiffness against stretching is 61 GPa. A shear thickness vibration's k² is up to 3.6%, with the normal along (x, y, z) = (0.53, 0.79, 0.31). Its motion is along (x, y, z) = (−0.59, 0.65, −0.49), with an e of 0.22 C/m² in size and a stiffness at zero field of 10.2 GPa. The static permittivity along that normal is 14.7.", "In a film that its substrate holds in the plane, the transverse coefficient e₃₁,f, which is the charge on its faces for a stretch in the plane, is up to 0.47 C/m² in size, with the film's normal along b. With that normal, e₃₁,f is −0.47 C/m² for a stretch along (x, y, z) = (0.80, 0.00, 0.60), against +0.06 for one across that. Of the −0.47, −0.06 comes from the electrons with the atoms held, and −0.41 from the atoms' shifts, to which the vibration at 74 cm⁻¹ (48% Sr, 17% Se, 16% Ag and 12% Ge, by kinetic energy) gives −0.32. The harvesting figure e₃₁,f²/ε is up to 1.5 GPa, with the normal along b, where the film's relative permittivity is 17.0.", "In size, the largest longitudinal d is 13.2 pC/N, along b. The largest voltage coefficient g of a plate with electrodes on its faces, which is d over the free crystal's permittivity, both along its normal, is 83.2 mV m/N, along b. The largest shear coefficient of any cut is 22.1 pC/N in size, with the field along (x, y, z) = (0.47, 0.81, 0.34), and the shear in a plane that contains the field. The hydrostatic coefficient, which is the polarisation that an equal pressure on all sides gives, is 1.0 pC/N in size. For a field along the polar axis, in whichever sense gives the larger result, the least of the three principal strain coefficients is −13.2 pC/N."]}, "run_times": {"this_property": ["r²SCAN DFPT Γ-point phonons, permittivity and Born charges with their ground state (8 atoms, 192 k-points, 726-point k-mesh for the density and further k-points of its own for the field's response): 7.3 min on 16 vCPUs (Intel Xeon).", "r²SCAN single point with Berry-phase polarisation, 5 runs (8 atoms, 7×7×7 k-mesh): 49 to 62 s each on 4 vCPUs (Intel Xeon), summing to 4.9 min.", "r²SCAN single point with Berry-phase polarisation, 4 runs (8 atoms, 7×7×7 k-mesh): 20 to 47 s each on 16 vCPUs (Intel Xeon), summing to 2.4 min.", "Together these used 2.9 vCPU-hours."]}}